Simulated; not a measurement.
{"formula": "NiRhO4", "space_group": "I4_1md", "property": "a calculation that gave no result", "of": {"calculation": "the spins' linear response", "settings": {"transition": "Curie", "functional": "r2SCAN"}}, "method": {"name": "the spins' linear response, for the crystal as relaxed in r²SCAN+U (U = 2.4 eV on Ni)", "program": "dft"}, "notes": ["The remaining notes are on the crystal's structure and ground state.", "r²SCAN+U can choose the wrong magnetic order, or give one to a crystal that really has none."], "caution": "The crystal's structure or ground state is in some doubt; see the notes after the results.", "structure": {"cell": {"a": 6.234, "c": 6.061}, "sites": [["Ni", "4a", 0, 0, 0], ["Rh", "4a", 0, 0, 0.4926], ["O", "8b", 0, 0.1958, 0.7437], ["O", "8b", 0, 0.197, 0.2452]], "relaxed_in": "r²SCAN+U (U = 2.4 eV on Ni)", "starting_structure": "a calculated one from the Alexandria database"}, "ground_state": {"method": "r²SCAN+U", "program": "dft", "energy_above_hull_meV_per_atom": 83, "magnetic_order": "ferromagnetic"}, "notes_on_the_results": {"notes": ["The calculation in r²SCAN gave no ordering temperature. The response leaves out the U with which the crystal was relaxed. The response couldn't be completed, as happens where a moment dies on the finer mesh or the state is unstable, so there are no values.", "The remaining notes are on the crystal's structure and ground state.", "The crystal comes out as a metal with its U, which suits insulators: a U favours moments, and an order of charges or orbitals that would open a gap can be missed."]}, "run_times": {"this_calculation": ["r²SCAN single point (12 atoms, 5×5×5 k-mesh, spin-polarised, light settings): 35 s on 4 vCPUs (AMD EPYC).", "r²SCAN single point with exchange couplings, stopped by an error (12 atoms, 9×9×9 k-mesh, spin-polarised): 3.6 min on 16 vCPUs (AMD EPYC).", "Together these used 60 vCPU-minutes."]}}